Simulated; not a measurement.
{"formula": "K3IO5", "space_group": "P4/nmm", "property": "effective masses", "method": {"name": "r²SCAN without spin–orbit coupling or phonons, as the bare bands' conductivity masses, averaged over each edge's carriers at 300 K", "program": "The DFT code and BoltzTraP2 26.3.1", "known_error": "We have no test on bands as narrow as its holes', whose masses depend strongly on the functional, and whose real carriers often hop as small polarons, while in our tests the electrons' masses of 12 semiconductors were 8% off HSE06's."}, "notes": ["A carrier's mass is the harmonic mean over directions.", "The distance to the next band is the least at one k-point, among the states within 0.1 eV of the edge.", "Values are capped at 50 mₑ. A heavier mass is only rough, and the interpolation's noise can make it far too light.", "The remaining notes are on the crystal's structure and ground state.", "The gap in r²SCAN is typically 20 to 30% too narrow, by our tests."], "values": {"electron_mass_mₑ": 0.76, "electron_masses_by_direction_mₑ": {"in the ab plane": 0.67, "along c": 1.0}, "electron_density_of_states_mass_mₑ": 0.74, "effective_density_of_conduction_states_at_300_K_per_cm3": 1.6e+19, "conduction_bottom_at": "Γ", "distance_to_the_next_conduction_band_eV": 0.44, "hole_mass_mₑ": 4.9, "hole_masses_by_direction_mₑ": {"in the ab plane": 3.3, "along c": "over 50"}, "hole_density_of_states_mass_mₑ": 6.3, "effective_density_of_valence_states_at_300_K_per_cm3": 3.9e+20, "valence_top_at": "Γ", "distance_to_the_next_valence_band_eV": 0.03}, "structure": {"origin_choice": 2, "cell": {"a": 6.233, "c": 8.121}, "sites": [["K", "2a", 0.75, 0.25, 0], ["K", "2b", 0.75, 0.25, 0.5], ["K", "2c", 0.25, 0.25, 0.2101], ["I", "2c", 0.25, 0.25, 0.7413], ["O", "2c", 0.25, 0.25, 0.5196], ["O", "8j", 0.0444, 0.0444, 0.7874]], "relaxed_in": "r²SCAN", "starting_structure": "a calculated one from the Materials Project"}, "ground_state": {"method": "r²SCAN", "program": "dft", "energy_above_hull_meV_per_atom": 18, "magnetic_order": "none"}, "notes_on_the_results": {"notes": ["Holes, whose edge lies at Γ: 3.28 mₑ in the ab plane and 1300 along c, with a harmonic mean of 4.91. Their density-of-states mass, with all bands and valleys, is 6.28 mₑ. At the edge's own wavevector, the next band lies 0.07 eV lower. Among the states within 0.1 eV of the edge, that vertical distance falls to about 0.03 eV.", "The remaining notes are on the crystal's structure and ground state.", "The crystal's relaxation began in space group P4/ncc with 36 atoms in the primitive cell, and ended within 0.03 Å of the higher symmetry of space group P4/nmm.", "The crystal lies 18 meV per atom above another structure of this formula, one built by analogy in space group P3_121."]}, "run_times": {"this_property": ["r²SCAN single point with band energies (18 atoms, 36 k-points, bands at 30 k-points): 18 s on 4 vCPUs (AMD EPYC).", "r²SCAN single point with band energies, 4 runs (18 atoms, 36 k-points): from 8 s (bands at 39 k-points) to 17 s (bands at 320 k-points) on 16 vCPUs (AMD EPYC), summing to 53 s.", "BoltzTraP2, band interpolation and Boltzmann transport (18 atoms, 4 bands, 162 irreducible k-points): 3 s on 4 vCPUs (AMD EPYC).", "Together these used 16 vCPU-minutes."]}}